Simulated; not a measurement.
{"formula": "C9H10Br3NO", "space_group": "P-1", "property": "Bader charges", "method": {"name": "r²SCAN+rVV10, with Bader's analysis of the density", "program": "our DFT code", "known_error": "In our tests on over 100 crystals, our DFT code's and VASP's mean charges of an element differed by 0.01 e in the median, and by about 0.3 e at most, in perchlorates, where our DFT code's match a calculation with all the electrons."}, "notes": ["Sites are numbered by element in the order of the structure's list, and are given only where an element's atoms differ by 0.05 e or more.", "A Bader charge is not an oxidation state: in a salt it's usually smaller, and in an alloy it also counts how the atoms share the space.", "Our own script averages the atoms' charges, and gives any maximum of the density on a bond between two like atoms of a non-metal or metalloid to those atoms.", "The remaining notes are on the crystal's structure and ground state.", "In a crystal of molecules, the gap in r²SCAN+rVV10 was typically 35 to 45% narrower than by G₀W₀ in our tests."], "values": {"mean_charges_e": {"C": 0.16, "H": 0.1, "O": -1.2, "N": -1.01, "Br": -0.09}, "charges_of_unlike_sites_e": {"C1": 0.96, "C2": 0.0, "C3": -0.14, "C4": 0.02, "C5": 0.31, "C6": 0.31, "C7": 0.01, "C8": -0.03, "C9": 0.01, "H1": 0.61, "H2": 0.02, "H3": 0.01, "H4": 0.05, "H5": 0.03, "H6": 0.05, "H7": 0.04, "H8": 0.04, "H9": 0.1, "H10": 0.07, "Br1": -0.06, "Br2": -0.1, "Br3": -0.11}, "mean_basin_volumes_Å3": {"C": 8.2, "H": 6.0, "O": 16.3, "N": 9.8, "Br": 33.0}}, "structure": {"cell": {"a": 7.015, "b": 7.867, "c": 10.521, "alpha": 77.56, "beta": 79.49, "gamma": 66.96}, "sites": [["C", "2i", 0.0177, 0.4159, 0.2037], ["C", "2i", 0.0553, 0.1288, 0.7544], ["C", "2i", 0.1416, 0.5422, 0.677], ["C", "2i", 0.1491, 0.8303, 0.1552], ["C", "2i", 0.1599, 0.2488, 0.7899], ["C", "2i", 0.2079, 0.6299, 0.1342], ["C", "2i", 0.2432, 0.3601, 0.6772], ["C", "2i", 0.2547, 0.3197, 0.2306], ["C", "2i", 0.318, 0.478, 0.2419], ["H", "2i", -0.0008, 0.6524, 0.9618], ["H", "2i", 0.0251, 0.1711, 0.652], ["H", "2i", 0.1265, 0.924, 0.0614], ["H", "2i", 0.1526, -0.0195, 0.768], ["H", "2i", 0.2707, 0.8482, 0.1967], ["H", "2i", 0.254, 0.5199, 0.3384], ["H", "2i", 0.2827, 0.1618, 0.8527], ["H", "2i", 0.2985, 0.605, 0.0395], ["H", "2i", 0.3739, 0.2977, 0.608], ["H", "2i", 0.4864, 0.4404, 0.2311], ["O", "2i", 0.0443, 0.6796, 0.8666], ["N", "2i", 0.0057, 0.607, 0.1364], ["Br", "2i", 0.2194, 0.7288, 0.5612], ["Br", "2i", 0.3177, 0.1218, 0.3824], ["Br", "2i", 0.4177, 0.2051, 0.0762]], "relaxed_in": "r²SCAN+rVV10", "starting_structure": "a measured one from the Crystallography Open Database"}, "ground_state": {"method": "r²SCAN+rVV10", "program": "our DFT code", "energy_above_hull_meV_per_atom": 275, "magnetic_order": "none"}, "run_times": {"this_property": ["Our DFT code, r²SCAN+rVV10 single point with Bader charges (48 atoms, 90 k-points): 29 s on 16 vCPUs (AMD EPYC)."]}}